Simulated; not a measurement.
{"formula": "Y3ZnAl3", "space_group": "C2/m", "property": "magnetic moments under pressure", "method": {"name": "r²SCAN, from cells of slightly less and more volume with the shape and atoms relaxed, at 0 K", "program": "dft", "known_error": "In our tests of r²SCAN on three strongly magnetic metals, the net moment's fall with pressure was within 12% of the measured one in two of them, but three times too small in YFe₂, and in 29 crystals whose d ln m/d ln V was 1 or more, another meta-GGA found no magnetic order in half, and typically differed by a factor of two in the rest."}, "caution": "The crystal's structure or ground state is in some doubt; see the notes after the results.", "values": {"log_moment_slope_with_log_volume": -0.12, "hydrostatic_bulk_modulus_GPa": 69.7}, "structure": {"cell": {"a": 10.856, "b": 4.432, "c": 14.402, "beta": 110.04}, "sites": [["Y", "4i", 0.037, 0, 0.3824], ["Y", "4i", 0.1018, 0, 0.9209], ["Y", "4i", 0.2437, 0, 0.2236], ["Zn", "4i", 0.2529, 0, 0.6059], ["Al", "4i", 0.3668, 0, 0.4565], ["Al", "4i", 0.3914, 0, 0.9244], ["Al", "4i", 0.46, 0, 0.7648]], "relaxed_in": "r²SCAN", "starting_structure": "a calculated one from the Alexandria database"}, "ground_state": {"method": "r²SCAN", "program": "dft", "energy_above_hull_meV_per_atom": 6, "magnetic_order": "ferromagnetic"}, "notes_on_the_results": {"notes": ["With 2% less and more volume (steps of 0.02 in ln V), and the shape and atoms relaxed, in the same magnetic order, the pressure changes by +1.45 and −1.34 GPa, which is a bulk modulus of 69.7 GPa. Each 1% of volume changes a by 0.33%, b by 0.33% and c by 0.35%, and the angles too.", "The integral of the spin density's size, which is 0.14 μB per atom, changes by +0.25% when squeezed and by −0.23% when stretched, so d ln m/d ln V is −0.12. The net moment changes by +0.006 and −0.006 μB per formula unit.", "The remaining notes are on the crystal's structure and ground state.", "DFT often gives a metal weak moments that the real one lacks, so this one's may not be real."]}, "run_times": {"this_property": ["r²SCAN relaxation in a fixed cell, 7 runs (14 atoms, 288 k-points, spin-polarised): from 27 s (1 step) to 74 s (5 steps) on 16 vCPUs (AMD EPYC), summing to 6.4 min."]}}